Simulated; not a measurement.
{"formula": "SrNiGa2", "space_group": "Cmcm", "property": "electric field gradients and quadrupole couplings", "method": {"name": "r²SCAN", "program": "our DFT code", "known_error": "In our tests on 74 crystals, 83 quadrupole couplings of various elements lay typically 10% from the measured ones, and within 25% four times in five, though small ones can be far off."}, "notes": ["The gradients are for atoms at rest. Vzz is the tensor's principal value of largest size. A coupling is the size of eQVzz/h, for the isotope's tabulated quadrupole moment Q (Stone, IAEA, INDC(NDS)-0833, 2021).", "The gradient at Ni is less sure than the known error says. In our repeats of gradients over 0.3 × 10²¹ V/m² that passed our other checks, our DFT code's and VASP's sizes differed by over a quarter at 17 of 48 sites of Ni and 12 of 44 of Ir, against 4% of all others."], "caution": "Some of these results are doubtful; see the notes after them.", "structure": {"cell": {"a": 4.042, "b": 11.245, "c": 7.065}, "sites": [["Sr", "4c", 0, 0.0466, 0.25], ["Ni", "4c", 0, 0.7773, 0.25], ["Ga", "8f", 0, 0.3204, 0.0606]], "relaxed_in": "r²SCAN", "starting_structure": "a calculated one from the Alexandria database"}, "values": {"sites": {"Sr": {"Vzz_1e21_V_per_m2": 6.23, "asymmetry": 0.96, "isotope": "87Sr", "quadrupole_coupling_size_MHz": 45.9, "highest_NQR_line_MHz": 7.06}, "Ni": {"Vzz_1e21_V_per_m2": 2.14, "asymmetry": 0.83, "isotope": "61Ni", "quadrupole_coupling_size_MHz": 8.37, "highest_NQR_line_MHz": 4.64}, "Ga": {"Vzz_1e21_V_per_m2": 6.96, "asymmetry": 0.01, "Vzz_axis": "along b", "isotope": "69Ga", "quadrupole_coupling_size_MHz": 28.8, "highest_NQR_line_MHz": 14.4}}}, "ground_state": {"method": "r²SCAN", "program": "our DFT code", "energy_above_hull_meV_per_atom": 22, "magnetic_order": "none"}, "notes_on_the_results": {"notes": ["Among the atoms of Ga, Vzz lies along 2 different directions.", "By Löwdin's projections, Ga's p orbital along the axis of Vzz holds 0.73 electrons, and the two across it 0.79 each on average. These counts move charge from anions to cations, so they compare only between sites with like neighbours, and to about 0.03 electron. In our tests an imbalance of under 0.2 electron followed the gradient poorly.", "At Sr and Ni, a coarser mesh of k-points may change the gradient by up to a quarter, or by 0.04 × 10²¹ V/m² where it is small.", "Where the asymmetry is near 1, Vzz's sign and axis say little."]}, "run_times": {"this_property": ["Our DFT code, r²SCAN single point with electric field gradients, 2 runs (8 atoms): 13 s (1,344 k-points) and 24 s (2,700 k-points) on 16 vCPUs (AMD EPYC).", "Our DFT code, r²SCAN single point (8 atoms, 540 k-points): 35 s on 4 vCPUs (AMD EPYC).", "Together these used 12 vCPU-minutes."]}}